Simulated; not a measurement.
{"formula": "CaB4O7", "space_group": "P2_1/c", "property": "relaxed structure and ground state", "method": {"name": "PBEsol", "program": "VASP 6.6.1", "in_general": "The crystal is relaxed with density functional theory in VASP, a plane-wave PAW code, using PBEsol, a GGA functional, with spin. DFT starts from a learned potential's guess (PET-MAD or PET-OMat) where that lies near the starting structure, and from the starting structure too where the guess goes far. A few collinear magnetic orders are tried wherever a moment survives, and the relaxation keeps the starting symmetry unless such an order lowers it. All this is at 0 K, for perfectly ordered crystals, without zero-point energy, spin–orbit coupling, a Hubbard U or long-range dispersion forces. VASP gives the energies, forces and stresses, and our own optimiser moves the atoms and the cell, with the stress corrected for the finite cutoff."}, "structure": {"cell": {"a": 7.829, "b": 9.863, "c": 14.395, "beta": 121.22}, "sites": [["Ca", "4e", 0.0127, 0.1152, 0.3455], ["Ca", "4e", 0.3567, 0.0817, 0.0609], ["B", "4e", 0.0822, 0.5709, 0.681], ["B", "4e", 0.1251, 0.7099, 0.5502], ["B", "4e", 0.224, 0.1094, 0.8012], ["B", "4e", 0.2265, 0.1772, 0.2096], ["B", "4e", 0.2736, 0.6743, 0.8675], ["B", "4e", 0.2889, 0.585, 0.0341], ["B", "4e", 0.2996, 0.1092, 0.6514], ["B", "4e", 0.4357, 0.7075, 0.5418], ["O", "4e", 0.0105, 0.1487, 0.9266], ["O", "4e", 0.0728, 0.0257, 0.8018], ["O", "4e", 0.1216, 0.6514, 0.0436], ["O", "4e", 0.1546, 0.2473, 0.2643], ["O", "4e", 0.199, 0.045, 0.1787], ["O", "4e", 0.2156, 0.578, 0.9149], ["O", "4e", 0.2149, 0.6732, 0.7599], ["O", "4e", 0.2585, 0.6364, 0.538], ["O", "4e", 0.266, 0.0387, 0.7224], ["O", "4e", 0.3086, 0.0558, 0.5679], ["O", "4e", 0.3165, 0.2502, 0.6619], ["O", "4e", 0.3889, 0.7179, 0.4276], ["O", "4e", 0.4012, 0.1093, 0.9095], ["O", "4e", 0.4665, 0.6638, 0.0922]], "relaxed_in": "PBEsol", "starting_structure": "a measured one from the Crystallography Open Database", "before_relaxation": {"space_group": "P2_1/c", "cell": {"a": 7.85, "b": 9.95, "c": 14.381, "beta": 120.96}, "sites": [["Ca", "4e", 0.0176, 0.1179, 0.3476], ["Ca", "4e", 0.3633, 0.0809, 0.0667], ["B", "4e", 0.083, 0.568, 0.681], ["B", "4e", 0.131, 0.709, 0.551], ["B", "4e", 0.221, 0.108, 0.802], ["B", "4e", 0.224, 0.18, 0.208], ["B", "4e", 0.278, 0.673, 0.869], ["B", "4e", 0.29, 0.586, 0.035], ["B", "4e", 0.303, 0.106, 0.654], ["B", "4e", 0.436, 0.707, 0.541], ["O", "4e", 0.008, 0.147, 0.926], ["O", "4e", 0.069, 0.025, 0.802], ["O", "4e", 0.121, 0.654, 0.044], ["O", "4e", 0.149, 0.25, 0.261], ["O", "4e", 0.197, 0.049, 0.178], ["O", "4e", 0.219, 0.577, 0.916], ["O", "4e", 0.221, 0.668, 0.761], ["O", "4e", 0.259, 0.637, 0.538], ["O", "4e", 0.272, 0.037, 0.725], ["O", "4e", 0.31, 0.054, 0.57], ["O", "4e", 0.317, 0.248, 0.663], ["O", "4e", 0.386, 0.719, 0.426], ["O", "4e", 0.397, 0.11, 0.912], ["O", "4e", 0.471, 0.665, 0.093]]}}, "values": {"volume_Å3_per_atom": 9.9, "density_g_per_cm3": 2.73, "formation_energy_eV_per_atom": -2.687, "band_gap_eV": 5.71, "least_direct_gap_eV": 5.71, "magnetic_order": "none"}, "measured": ["The calculation began from the structure of COD 1531019 (Zayakina and Brovkin, Kristallografiya, 1977)."], "notes_on_the_results": {"notes": ["Relaxed CaB₄O₇: space group P2_1/c, 96 atoms in the primitive cell, 9.90 Å³ per atom, 2.73 g/cm³", "Neighbours: Ca1 has 8 O at 2.32 to 2.88 Å. Ca2 has 9 O (7 at 2.25 to 2.59 and 2 at 3.21 to 3.25 Å) [2 more O at 3.60 Å]. B1, B3, B6 and B8 have 4 O at 1.42 to 1.53 Å. B2, B4, B5 and B7 have 3 O at 1.35 to 1.41 Å. O1 and O13 have 2 B at 1.40 to 1.53 Å (116 to 129° apart) and 2 Ca at 2.39 to 2.61 Å. O2, O3, O4, O5, O6, O11 and O12 have 2 B at 1.36 to 1.53 Å (116 to 137° apart) and 1 Ca at 2.32 to 2.59 Å. O7 and O10 have 2 B at 1.35 to 1.47 Å (125 to 129° apart) and 1 Ca at 2.65 to 2.88 Å. O8 has 2 B at 1.36 and 1.53 Å (120° apart) and 1 Ca at 2.25 Å. O9 has 2 B at 1.37 and 1.51 Å (122° apart) and 2 Ca at 2.41 and 3.21 Å. O14 has 2 B at 1.42 and 1.43 Å (109° apart). The shortest Ca–B distance is 2.84 Å and Ca–Ca 3.84 Å.", "Formation energy: −2.687 eV per atom, from fcc Ca (space group Fm-3m), α-rhombohedral B (space group R-3m) and O₂ molecules.", "Magnetism: no moments survive from a start with parallel spins.", "Band gap (PBEsol): 5.71 eV, direct, at Γ."]}, "run_times": {"this_calculation": ["The learned potential PET-MAD, first guess at the structure, which DFT may not use (96 atoms): 63 s on 4 vCPUs (AMD EPYC).", "VASP, PBEsol single point, 2 runs (96 atoms): 9.8 min (6 k-points, spin-polarised, light settings) and 33 min (24 k-points) on 32 vCPUs.", "The learned potential PET-OMat, finite-difference Hessian to precondition DFT's relaxation (96 atoms): 71 s on 4 vCPUs (AMD EPYC).", "VASP, PBEsol relaxation (96 atoms, 6 k-points, 3 steps): 17 min on 32 vCPUs (AMD EPYC).", "VASP, PBEsol single point with band energies (96 atoms, 12 k-points, bands at 70 k-points): 1.9 h on 32 vCPUs (Intel Xeon).", "Together these used 92 vCPU-hours."]}}